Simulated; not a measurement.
{"formula": "Sr10CuRu4O20", "space_group": "I4/m", "property": "magnetic ground state among collinear orders", "method": {"name": "r²SCAN", "program": "dft", "known_error": "On insulators without a U in our tests, it told rightly whether a magnet has a net moment or is an antiferromagnet in 124 of 135, missed measured ordered moments by 0.4 μB on average, and gave an order to 9 of 22 that really have none. Its competing phases and elements may have used any of our builds. Put on one zero, their energies agreed within 0.13 meV per atom in nine of ten, but about one magnetic run in fifty ended in another state."}, "notes": ["The moments are spins alone, and a site's is that within a sphere whose radius is about 0.4 of its atom's shortest bond. That holds only a third to three quarters of a 4d or 5d ion's spin.", "A label such as O1 counts that element's sites, in the structure's order."], "caution": "Some of these results are doubtful; see the notes after them.", "structure": {"cell": {"a": 8.726, "c": 12.615}, "sites": [["Sr", "4e", 0, 0, 0.3523], ["Sr", "16i", 0.0975, 0.2933, 0.1451], ["Cu", "2a", 0, 0, 0], ["Ru", "8h", 0.1998, 0.5993, 0], ["O", "4c", 0, 0.5, 0], ["O", "4e", 0, 0, 0.16], ["O", "8h", 0.1024, 0.7899, 0], ["O", "8h", 0.3005, 0.3987, 0], ["O", "16i", 0.0998, 0.297, 0.3387]], "relaxed_in": "r²SCAN", "starting_structure": "a calculated one from the Materials Project"}, "values": {"magnetic_order": "ferrimagnetic", "kind_of_order_is_decided_in_this_method": false, "net_moment_μB_per_formula_unit": 1.0, "magnetisation_T": 0.024, "site_moments_μB": {"Cu": 0.65, "Ru": [1.18, -1.18], "O1": [0.19, -0.19], "O2": 0.12, "O3": [0.21, -0.17], "O4": [0.06, -0.06], "O5": [0.04, -0.04]}, "list_of_orders": [{"order": "parallel spins", "energy_meV_per_magnetic_atom": 0}, {"order": "spins opposed in none of the Ru–Ru pairs at 3.93 Å, none of the Cu–Ru pairs at 3.94 Å and all of the Ru–Ru pairs at 6.83 Å", "energy_meV_per_magnetic_atom": 5.0}, {"order": "spins opposed in 1/3 of the Ru–Ru pairs at 3.93 Å, half of the Cu–Ru pairs at 3.94 Å and 1/6 of the Ru–Ru pairs at 6.83 Å", "energy_meV_per_magnetic_atom": 5.0}, {"order": "Cu opposed to Ru (spins opposed in none of the Ru–Ru pairs at 3.93 Å, all of the Cu–Ru pairs at 3.94 Å and none of the Ru–Ru pairs at 6.83 Å)", "energy_meV_per_magnetic_atom": 13.1}, {"order": "the ground state's order (spins opposed in 2/3 of the Ru–Ru pairs at 3.93 Å, half of the Cu–Ru pairs at 3.94 Å and 2/3 of the Ru–Ru pairs at 6.83 Å)", "energy_meV_per_magnetic_atom": 16.1}, {"order": "spins opposed in all of the Ru–Ru pairs at 3.93 Å, all of the Cu–Ru pairs at 3.94 Å and half of the Ru–Ru pairs at 6.83 Å", "energy_meV_per_magnetic_atom": 80}]}, "ground_state": {"method": "r²SCAN", "program": "dft", "energy_above_hull_meV_per_atom": 0}, "notes_on_the_results": {"notes": ["By their coarse meshes of k-points, the list's energies can be several meV off.", "The magnetic order is undecided, since the runs disagree on how the lowest states rank. One of them has a net moment of 9.0 μB per formula unit, and the values are for another. Spins are opposed in 2/3 of the Ru–Ru pairs at 3.90 Å and in half of the Cu–Ru pairs at 3.91 Å. The pairs that O bridges at over 140° are Ru–O–Ru at 3.90 Å (180°), 2/3 opposed; and Cu–O–Ru at 3.91 Å (179°), half opposed.", "No state is clearly lower than this one, of those found from 14 collinear starts. The list's distances and energies, per Cu or Ru atom, are from rougher runs with fewer k-points, on the structure relaxed from parallel spins. With the two compared states relaxed and with the full k-points, this state lies 19.3 meV per Cu or Ru atom below parallel spins. The list leaves out further states, from +14.7 up.", "In its magnetic order, a distortion strains the crystal by up to 0.3% and shifts atoms by up to 0.02 Å, which is averaged out in the structure that is given. Before that averaging, Cu has 6 O (4 at 2.02 and 2 at 2.06 Å).", "Without a U, the gap in r²SCAN of a compound with moments on an open d shell can be several times too narrow.", "The ground state leaves out spin–orbit coupling, which is strong on Ru, and can change or remove the moments, and with them the order and any gap."]}}